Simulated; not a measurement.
{"formula": "FrNa2NbS4", "space_group": "I-42m", "property": "refractive index and optical absorption", "method": {"name": "r²SCAN+rVV10 by independent particles, moved to HSE06's gap, without excitons, local fields, phonons or spin–orbit coupling", "program": "dft", "known_error": "In our tests on 54 crystals with direct gaps over 1.2 eV, it missed the refractive index measured below the gap by 3% on average, while Abbe numbers were about a quarter too high, and absorption near the edge was often only half the measured."}, "notes": ["The onsets share the error of HSE06's gap. In our tests on 150 semiconductors to which it gave 1 to 4 eV, HSE06 missed the measured gap by 0.3 eV on average, and was up to about 1 eV too narrow in ionic ones.", "Coordinates of k are in the reciprocal axes of the conventional cell.", "The remaining notes are on the crystal's structure and ground state.", "Nearly all the compounds of Fr from which the hull is built are copies of like elements' compounds, so a missing competing phase is likelier than usual.", "The gap in r²SCAN+rVV10 is typically 20 to 30% too narrow, by our tests."], "structure": {"cell": {"a": 7.249, "c": 9.002}, "sites": [["Fr", "2a", 0, 0, 0], ["Na", "4d", 0, 0.5, 0.25], ["Nb", "2b", 0, 0, 0.5], ["S", "8i", 0.1813, 0.1813, 0.3527]], "relaxed_in": "r²SCAN+rVV10", "starting_structure": "a guess, made by putting other elements into another crystal's structure, with its cell estimated from like compounds, by learned potentials and a fit to DFT's volumes"}, "values": {"refractive_index_at_long_wavelengths": 2.09, "electronic_permittivity": 4.38, "refractive_index_at_589_nm": 2.22, "birefringence_at_long_wavelengths": 0.002, "birefringence_at_589_nm": 0.004, "abbe_number": 11, "onset_of_direct_absorption_at_1_per_μm_eV": 3.19, "onset_above_band_gap_eV": 0.09, "onset_of_direct_absorption_at_10_per_μm_eV": 3.51, "direct_absorption_at_589_nm_per_μm": 0, "efficiency_of_an_ideal_solar_cell_0.5_μm_thick_by_direct_absorption_percent": 2.8}, "ground_state": {"method": "r²SCAN+rVV10", "program": "dft", "energy_above_hull_meV_per_atom": 29, "magnetic_order": "none"}, "notes_on_the_results": {"notes": ["Every transition is moved up by 0.64 eV, which makes the least direct gap 3.16 eV, as in HSE06. The band gap in HSE06 is 3.09 eV, and without phonons nothing is absorbed between the two.", "The transition across r²SCAN+rVV10's least direct gap, at the zone-boundary point k = (0, 0, 1), is allowed: its Kane energy 2|p|²/m is 1.46 eV, as a mean over polarisations (0.77 across c and 2.8 along c). That is summed over the 3 transitions within about 0.03 eV of the lowest.", "The polarisations' onsets lie close together: their spread, from where one reaches 1 per μm to where all do, is 0.02 eV.", "Up to 10 eV, the mean ε₂, smoothed by 0.1 eV, has 5 peaks, of which the lowest in energy and the most prominent are 5.0 at 4.0 eV, 5.8 at 4.8 eV, 5.7 at 5.7 eV and 5.9 at 6.5 eV.", "Sunlight (AM1.5G) offers 1.4 mA/cm² above the band gap of 3.09 eV, of which a film 500 nm thick on a mirror, with no reflection at its front, absorbs 1.1 by direct transitions. With only the radiative loss of a perfect absorber with that gap, a film's efficiency would be 2.8%."]}, "run_times": {"this_property": ["HSE06 single point with band energies (8 atoms, 75 k-points, bands at 5 k-points): 51 s on 16 vCPUs (Intel Xeon).", "r²SCAN+rVV10 single point with independent-particle optics, 2 runs (8 atoms, 75 k-points): 21 s (1 k-point for the optics, 23 empty bands) and 3.4 min (48 empty bands, k·p interpolation between the k-points) on 4 vCPUs (Intel Xeon).", "Together these used 28 vCPU-minutes."]}}